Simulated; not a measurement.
{"material": "amorphous SiO₂/largely crystalline HfO₂ with an oxide layer of 75% In and 25% Sr", "family": "dipole layers between amorphous silica and largely crystalline hafnia", "design": {"dopant": "In", "codopant": "Sr", "share": 25}, "added_cations_1e14_per_cm2": {"In": 5.44, "Sr": 1.81}, "method": "Learned potentials made this structure. NEP89 quenched the two films, and PET-MAD relaxed them, and then, with every mass set to 25 u, melted the middle of the stack at 5000 K, held it at 3200 K for 4.5 ps, cooled it to 1400 K in 9 ps and then to 100 K, and relaxed it. r²SCAN at 500 eV (PAW, Γ point, dipole correction) then relaxed it for up to 12 steps, towards 0.12 eV/Å. Atoms tagged 0 stayed where the potentials put them, and those tagged 2 moved as one body. The undoped stacks' and crystalline oxides' values were calculated beforehand in the DFT code, with the same PAW files. A threshold shift is the vacuum step of a blank, which is the same stack with a layer of HfO₂, less this stack's.", "check_against_measurements": "This method missed its check: for six elements, differences between mean shifts were 0.32 V off, where 0.25 was allowed and predicting no change gives 0.44. That supports a large change's direction, and not its size. The other quantities are unchecked. No measured shift was compared for In. Measured with Sr alone, in other stacks: the most negative of five caps of unknown dose (Kirsch et al., Applied Physics Letters, 2008), whose shifts were 0.25 to 0.6 V in size (Sivasubramani et al., VLSI Symposium 2007).", "limits": "There is no silicon channel, gate metal or fixed charge, and the layer was put at the interface by hand. The potentials have no explicit long-range electrostatics. PET-MAD's energies favour large dipoles more than r²SCAN's do, so it probably exaggerates differences between layers. The slab's free faces can set its gap. The melt's height is fixed by an assumed volume for each oxide, which the added thickness mostly repeats.", "note": "This is one small glass. Its step scatters from glass to glass by 0.6 to 1.2 V, depending on the layer, so only the mean of many is a prediction. A state's shares are as the DFT code divides it among the atoms, and another division would give other shares.", "zero_of_the_shifts": "The blank only adds HfO₂ to HfO₂, which should shift nothing, yet its vacuum step lies 0.26 ± 0.05 V from that of the stack with no layer, for an unknown cause. So the zero of these shifts is unsure by about that much, and those from the blank were mostly more negative than the measured ones.", "threshold_shift_of_all_cells_V": {"mean": -0.549, "standard_error": 0.076, "cells": 127, "mean_from_the_stack_with_no_layer": -0.278}, "r2SCAN": {"vacuum_step_hafnia_less_silica_eV": -1.282, "slab_gap_eV": 2.584, "highest_filled_state_shares": {"O": 0.95, "Si": 0.02, "Hf": 0.02, "In": 0.0, "Sr": 0.0}, "lowest_empty_state_shares": {"O": 0.53, "Si": 0.02, "Hf": 0.04, "In": 0.4, "Sr": 0.0}, "threshold_shift_V": -0.344, "largest_force_left_eV_per_angstrom": 0.209, "dopants": {"In": {"effective_coordination_number": 4.79, "oxygen_bond_angstrom": 2.14, "share_of_its_oxygens_on_Si": 0.29, "share_of_its_oxygens_on_Hf": 0.75}, "Sr": {"effective_coordination_number": 6.46, "oxygen_bond_angstrom": 2.55, "share_of_its_oxygens_on_Si": 0.43, "share_of_its_oxygens_on_Hf": 0.71}}, "Si_O_Si_bridges": 43, "oxygens_on_one_Si": 10, "O_O_bonds": 0}, "structure_from_the_learned_potentials": {"cell_angstrom": [10.5, 10.5, 29.0], "elements": "O Si O O O O O O O O O O O Si Si Si O O Si Si O O O O Si Si O Si Si O Si O Si O O O O Si O Si Si O O O Si O O O O O Si O O O O O O O Si O Si O Si O O Si Si Si Si O O O O Hf O O O Hf O O O Hf O O Hf O O Hf Hf O O Hf O O O O Hf O O O O Hf Hf O Hf O Hf Hf O Hf O O O Hf O O Hf O O Hf O O O Hf Hf O Hf O O O O Hf Hf O O Hf O O O O O Hf O O In O O O Sr O In In O O O O O In In Sr In O O", "tags": "1001100011101111001100100000111001101100011111010110100111100001110011001211212221112211222111111221212222212112122211212211211122122112211122211111111111111111111", "positions_angstrom": [[9.398, 8.782, 9.825], [8.002, 7.991, 5.984], [7.133, 3.147, 7.355], [8.087, 6.378, 9.35], [1.035, 6.567, 10.373], [8.863, 3.274, 5.447], [6.727, 7.056, 5.597], [1.797, 2.548, 8.434], [9.978, 7.724, 12.192], [0.028, 7.382, 16.034], [3.186, 7.932, 9.684], [3.029, 1.208, 6.52], [9.552, 10.307, 12.027], [6.043, 8.224, 11.344], [9.666, 3.789, 11.387], [1.335, 6.383, 16.193], [7.755, 9.486, 5.322], [6.931, 1.698, 5.098], [3.001, 5.383, 12.56], [2.859, 0.046, 11.985], [6.109, 5.636, 7.73], [7.339, 0.576, 7.458], [10.477, 3.691, 9.998], [2.779, 5.827, 8.336], [5.842, 5.8, 6.143], [6.678, 1.872, 8.225], [9.803, 2.257, 7.903], [6.895, 0.259, 5.9], [3.865, 9.381, 9.628], [1.666, 6.293, 12.917], [0.444, 6.476, 11.879], [10.271, 7.116, 8.115], [10.006, 3.238, 6.584], [3.286, 5.536, 10.952], [2.887, 3.845, 13.004], [5.298, 10.439, 5.902], [6.114, 4.421, 9.909], [6.673, 3.215, 10.839], [10.113, 4.796, 7.03], [2.876, 5.554, 6.736], [8.895, 7.682, 8.773], [7.015, 1.992, 9.794], [5.84, 2.882, 12.129], [5.218, 9.36, 10.553], [9.142, 8.873, 11.414], [10.125, 5.102, 12.161], [8.03, 8.326, 7.568], [2.696, 6.967, 15.598], [1.516, 6.285, 6.151], [4.088, 0.861, 12.567], [0.061, 1.002, 11.67], [4.183, 9.732, 8.068], [7.458, 9.841, 16.641], [0.881, 2.665, 5.935], [4.234, 6.1, 6.012], [2.682, 9.046, 12.525], [5.675, 7.97, 12.924], [2.907, 10.476, 10.337], [2.573, 6.458, 9.81], [3.01, 3.944, 6.542], [10.464, 6.344, 6.691], [6.355, 4.455, 5.328], [4.367, 0.51, 7.105], [8.088, 3.845, 11.339], [0.19, 1.094, 10.066], [6.53, 5.849, 9.3], [2.219, 2.569, 6.854], [7.271, 3.165, 5.742], [0.35, 2.38, 9.116], [5.866, 6.907, 10.374], [9.401, 7.14, 5.685], [5.075, 1.674, 8.008], [3.99, 1.099, 17.462], [9.178, 10.081, 23.474], [4.167, 1.97, 20.15], [3.978, 9.585, 15.613], [5.677, 8.618, 22.081], [9.176, 5.962, 19.764], [2.178, 0.84, 21.894], [2.178, 3.366, 22.082], [7.428, 0.874, 23.85], [7.374, 8.657, 18.48], [7.476, 10.015, 20.029], [6.245, 1.8, 18.076], [7.427, 7.499, 22.37], [3.926, 6.125, 23.842], [9.409, 9.819, 18.414], [3.845, 2.831, 18.434], [2.178, 10.083, 23.475], [3.929, 8.933, 23.902], [9.176, 0.835, 21.891], [5.811, 0.697, 19.742], [7.488, 2.049, 20.245], [0.25, 1.975, 20.199], [1.773, 2.24, 17.568], [7.453, 7.324, 20.238], [7.452, 3.385, 18.485], [3.928, 0.875, 23.845], [2.178, 8.616, 22.083], [4.069, 6.217, 13.424], [5.678, 6.092, 21.889], [1.977, 5.94, 19.82], [3.928, 2.25, 22.375], [9.178, 3.361, 22.086], [5.678, 4.834, 23.471], [7.425, 3.685, 23.901], [3.926, 7.501, 22.372], [0.468, 3.259, 18.704], [7.427, 8.933, 23.897], [4.376, 2.496, 13.656], [0.323, 4.765, 20.162], [0.429, 3.682, 23.901], [9.395, 4.559, 18.161], [5.679, 10.084, 23.474], [9.179, 8.612, 22.082], [0.425, 6.123, 23.85], [9.108, 0.77, 19.799], [3.875, 6.807, 20.02], [9.181, 6.084, 21.89], [2.312, 0.536, 16.412], [2.172, 6.089, 21.892], [3.928, 3.684, 23.9], [7.575, 8.659, 11.543], [7.223, 3.36, 14.925], [0.427, 7.496, 22.376], [0.386, 7.349, 20.108], [5.787, 5.993, 19.679], [2.438, 4.162, 19.015], [0.428, 8.932, 23.902], [7.427, 6.126, 23.842], [7.345, 4.193, 16.677], [2.177, 4.833, 23.474], [7.426, 2.248, 22.376], [5.933, 1.781, 14.963], [5.307, 4.267, 18.667], [0.428, 2.247, 22.375], [5.678, 3.367, 22.08], [5.493, 9.629, 18.54], [1.914, 9.507, 17.699], [8.87, 7.143, 18.043], [5.68, 0.841, 21.893], [9.178, 4.832, 23.474], [0.426, 0.872, 23.846], [9.134, 2.02, 18.132], [3.557, 8.182, 14.084], [1.65, 6.531, 17.862], [1.485, 0.872, 12.381], [7.494, 4.799, 19.924], [3.821, 8.048, 17.612], [10.033, 2.443, 12.255], [9.052, 5.753, 16.302], [9.104, 0.622, 16.35], [0.655, 4.933, 15.885], [8.848, 2.26, 15.065], [0.485, 0.514, 15.643], [7.945, 5.441, 14.48], [2.989, 1.864, 14.967], [0.288, 8.343, 18.015], [6.117, 6.051, 13.702], [0.832, 2.863, 14.455], [5.601, 0.301, 16.387], [6.078, 7.083, 18.056], [5.448, 4.218, 14.374]]}, "structure_after_r2SCAN": {"cell_angstrom": [10.5, 10.5, 29.0], "elements": "O Si O O O O O O O O O O O Si Si Si O O Si Si O O O O Si Si O Si Si O Si O Si O O O O Si O Si Si O O O Si O O O O O Si O O O O O O O Si O Si O Si O O Si Si Si Si O O O O Hf O O O Hf O O O Hf O O Hf O O Hf Hf O O Hf O O O O Hf O O O O Hf Hf O Hf O Hf Hf O Hf O O O Hf O O Hf O O Hf O O O Hf Hf O Hf O O O O Hf Hf O O Hf O O O O O Hf O O In O O O Sr O In In O O O O O In In Sr In O O", "tags": "1001100011101111001100100000111001101100011111010110100111100001110011001211212221112211222111111221212222212112122211212211211122122112211122211111111111111111111", "positions_angstrom": [[9.391, 8.782, 9.827], [8.002, 7.991, 5.984], [7.133, 3.147, 7.355], [8.121, 6.368, 9.345], [1.086, 6.475, 10.373], [8.863, 3.274, 5.447], [6.727, 7.056, 5.597], [1.797, 2.548, 8.434], [10.09, 7.714, 12.173], [0.126, 7.502, 16.053], [3.236, 7.922, 9.696], [3.029, 1.208, 6.52], [9.584, 10.298, 12.012], [6.099, 8.219, 11.299], [9.558, 3.699, 11.446], [1.411, 6.484, 16.229], [7.755, 9.486, 5.322], [6.931, 1.698, 5.098], [3.08, 5.338, 12.577], [2.883, -0.116, 12.061], [6.109, 5.636, 7.73], [7.339, 0.576, 7.458], [10.29, 3.631, 10.008], [2.779, 5.827, 8.336], [5.842, 5.8, 6.143], [6.678, 1.872, 8.225], [9.803, 2.257, 7.903], [6.895, 0.259, 5.9], [3.926, 9.368, 9.63], [1.633, 6.064, 12.912], [0.448, 6.382, 11.858], [10.271, 7.116, 8.115], [10.006, 3.238, 6.584], [3.389, 5.572, 10.98], [3.012, 3.78, 12.962], [5.298, 10.439, 5.902], [6.285, 4.403, 9.937], [6.619, 3.082, 10.816], [10.113, 4.796, 7.03], [2.876, 5.554, 6.736], [8.895, 7.682, 8.773], [7.143, 1.962, 9.743], [5.439, 2.53, 11.68], [5.343, 9.359, 10.458], [9.201, 8.844, 11.426], [9.937, 5.118, 12.08], [8.03, 8.326, 7.568], [2.786, 7.034, 15.638], [1.516, 6.285, 6.151], [4.123, 0.529, 12.824], [0.14, 0.972, 11.693], [4.183, 9.732, 8.068], [7.507, 9.978, 16.662], [0.881, 2.665, 5.935], [4.234, 6.1, 6.012], [2.626, 8.86, 12.517], [5.625, 7.974, 12.848], [3.006, 10.435, 10.419], [2.628, 6.443, 9.824], [3.01, 3.944, 6.542], [10.464, 6.344, 6.691], [6.355, 4.455, 5.328], [4.367, 0.51, 7.105], [7.971, 3.525, 11.65], [0.285, 1.089, 10.089], [6.577, 5.829, 9.289], [2.219, 2.569, 6.854], [7.271, 3.165, 5.742], [0.337, 2.374, 9.123], [5.908, 6.88, 10.366], [9.401, 7.14, 5.685], [5.075, 1.674, 8.008], [4.028, 1.198, 17.461], [9.232, 10.172, 23.478], [4.202, 2.051, 20.163], [4.06, 9.637, 15.626], [5.732, 8.709, 22.085], [9.216, 6.074, 19.762], [2.232, 0.932, 21.898], [2.233, 3.457, 22.087], [7.482, 0.966, 23.854], [7.422, 8.768, 18.491], [7.534, 10.128, 20.023], [6.265, 1.89, 18.095], [7.481, 7.59, 22.375], [3.98, 6.217, 23.846], [9.482, 9.947, 18.424], [3.878, 2.916, 18.454], [2.232, 10.174, 23.48], [3.983, 9.025, 23.906], [9.23, 0.926, 21.895], [5.856, 0.792, 19.758], [7.528, 2.154, 20.251], [0.301, 2.089, 20.18], [1.812, 2.349, 17.543], [7.511, 7.435, 20.248], [7.464, 3.496, 18.495], [3.982, 0.966, 23.85], [2.232, 8.707, 22.088], [4.095, 6.15, 13.539], [5.733, 6.183, 21.893], [2.034, 6.026, 19.834], [3.982, 2.342, 22.379], [9.232, 3.452, 22.09], [5.732, 4.926, 23.475], [7.479, 3.776, 23.905], [3.98, 7.593, 22.377], [0.5, 3.372, 18.675], [7.481, 9.024, 23.902], [4.476, 2.385, 13.517], [0.35, 4.867, 20.128], [0.483, 3.773, 23.905], [9.395, 4.679, 18.114], [5.733, 10.175, 23.478], [9.234, 8.704, 22.087], [0.479, 6.214, 23.855], [9.159, 0.89, 19.807], [3.926, 6.92, 20.047], [9.235, 6.176, 21.894], [2.376, 0.634, 16.388], [2.226, 6.181, 21.896], [3.982, 3.776, 23.904], [7.642, 8.556, 11.613], [7.32, 3.447, 14.923], [0.481, 7.587, 22.38], [0.446, 7.446, 20.122], [5.832, 6.094, 19.701], [2.475, 4.252, 19.03], [0.482, 9.023, 23.906], [7.481, 6.217, 23.846], [7.213, 4.221, 16.686], [2.232, 4.925, 23.478], [7.481, 2.339, 22.38], [5.991, 1.893, 14.935], [5.328, 4.361, 18.74], [0.482, 2.338, 22.379], [5.732, 3.459, 22.084], [5.542, 9.724, 18.561], [1.986, 9.627, 17.714], [8.935, 7.281, 18.053], [5.734, 0.933, 21.898], [9.232, 4.924, 23.478], [0.48, 0.964, 23.85], [9.158, 2.138, 18.132], [3.649, 8.208, 14.11], [1.72, 6.641, 17.892], [1.546, 0.772, 12.42], [7.549, 4.91, 19.93], [3.882, 8.155, 17.655], [10.169, 2.428, 12.291], [9.122, 5.908, 16.313], [9.167, 0.745, 16.372], [0.729, 5.034, 15.936], [8.965, 2.418, 15.082], [0.535, 0.641, 15.647], [7.954, 5.579, 14.589], [3.074, 1.925, 14.944], [0.364, 8.471, 18.042], [6.204, 6.077, 13.526], [0.956, 2.986, 14.477], [5.641, 0.414, 16.388], [6.137, 7.177, 18.083], [5.854, 4.101, 13.695]]}, "run_times": ["melt and quench of 2 cells with the learned potential PET-MAD, 64 runs (163 atoms): 2,027 to 4,912 s each on 4 vCPUs (AMD EPYC, Intel Xeon).", "r²SCAN relaxation, 127 runs (163 atoms): 136 to 1,043 s each on 16 vCPUs (AMD EPYC, Intel Xeon).", "HSE06 single point, 4 runs (163 atoms): 420 to 833 s each on 16 vCPUs (AMD EPYC, Intel Xeon)."]}